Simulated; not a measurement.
{"formula": "HfGeO4", "space_group": "I4_1/amd", "property": "Bader charges", "method": {"name": "r²SCAN, with Bader's analysis of the density", "program": "our DFT code", "known_error": "In our tests on over 100 crystals, our DFT code's and VASP's mean charges of an element differed by 0.01 e in the median, and by about 0.3 e at most, in perchlorates, where our DFT code's match a calculation with all the electrons."}, "notes": ["A Bader charge is not an oxidation state: in a salt it's usually smaller, and in an alloy it also counts how the atoms share the space.", "Our own script averages the atoms' charges, and gives any maximum of the density on a bond between two like atoms of a non-metal or metalloid to those atoms.", "The values leave out spin–orbit coupling.", "The remaining notes are on the crystal's structure and ground state.", "The gap in r²SCAN is typically 20 to 30% too narrow, by our tests."], "caution": "The crystal's structure or ground state is in some doubt; see the notes after the results.", "values": {"mean_charges_e": {"Hf": 2.81, "Ge": 2.48, "O": -1.32}, "mean_basin_volumes_Å3": {"Hf": 9.6, "Ge": 7.8, "O": 13.1}}, "structure": {"origin_choice": 2, "cell": {"a": 6.671, "c": 6.258}, "sites": [["Hf", "4a", 0, 0.75, 0.125], ["Ge", "4b", 0, 0.25, 0.375], ["O", "16h", 0, 0.0624, 0.1814]], "relaxed_in": "r²SCAN", "starting_structure": "a calculated one from the Open Quantum Materials Database"}, "ground_state": {"method": "r²SCAN", "program": "our DFT code", "energy_above_hull_meV_per_atom": 20, "magnetic_order": "none"}, "notes_on_the_results": {"notes": ["The remaining notes are on the crystal's structure and ground state.", "The crystal lies 20 meV per atom above another structure of this formula, a measured one (COD 1001684) in space group I4_1/a."]}, "run_times": {"this_property": ["Our DFT code, r²SCAN single point with Bader charges (12 atoms, 256 k-points): 14 s on 4 vCPUs (AMD EPYC)."]}}